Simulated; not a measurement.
{"formula": "Ca2AlF8", "space_group": "C2/m", "property": "refractive index and optical absorption", "method": {"name": "r²SCAN by independent particles, moved to HSE06's gap, without excitons, local fields, phonons or spin–orbit coupling", "program": "dft", "known_error": "We have no test on magnets, and in our tests on 54 other crystals with direct gaps over 1.2 eV, it missed the refractive index measured below the gap by 3% on average."}, "notes": ["The onsets share the error of HSE06's gap. We have no test on such magnets, and in our tests on 44 magnetic insulators of 3d metals HSE06 missed the measured gap by 0.7 eV on average.", "Coordinates of k are in the reciprocal axes of the conventional cell.", "The remaining notes are on the crystal's structure and ground state.", "Where the moments lie on non-metals, the gap in r²SCAN can be far narrower than a hybrid functional's.", "r²SCAN can choose the wrong magnetic order, or give one to a crystal that really has none."], "caution": "Some of these results are doubtful; see the notes after them.", "values": {"refractive_index_at_long_wavelengths": 1.7, "electronic_permittivity": 3.01, "refractive_index_at_589_nm": 2.37, "refractive_index_at_589_nm_by_polarisation": {"at 10° from a": 2.18, "along b": 1.52, "nearly perpendicular to the ab plane": 3.5}, "birefringence_at_long_wavelengths": 0.734, "birefringence_at_589_nm": 1.987, "abbe_number": null, "onset_of_direct_absorption_at_1_per_μm_eV": 1.95, "onset_above_band_gap_eV": 0.03, "onset_of_direct_absorption_at_10_per_μm_eV": 2.0, "direct_absorption_at_589_nm_per_μm": 25, "efficiency_of_an_ideal_solar_cell_0.5_μm_thick_by_direct_absorption_percent": 23.5}, "structure": {"cell": {"a": 9.584, "b": 7.031, "c": 4.5, "beta": 114.14}, "sites": [["Ca", "4i", 0.3396, 0, 0.6265], ["Al", "2a", 0, 0, 0], ["F", "4i", 0.0946, 0, 0.7158], ["F", "4i", 0.4028, 0, 0.1799], ["F", "8j", 0.133, 0.1766, 0.2366]], "relaxed_in": "r²SCAN", "starting_structure": "a calculated one from the Alexandria database"}, "ground_state": {"method": "r²SCAN", "program": "dft", "energy_above_hull_meV_per_atom": 61, "magnetic_order": "ferromagnetic", "kind_of_order_is_decided_in_this_method": false}, "notes_on_the_results": {"notes": ["Every transition is moved up by 1.38 eV, which makes the least direct gap 1.93 eV, as in HSE06. The band gap in HSE06 is 1.91 eV, and without phonons nothing is absorbed between the two.", "The transition across r²SCAN's least direct gap, at a point near k = (0.11, 0, 0.22), is forbidden or nearly so: its Kane energy 2|p|²/m is under 0.01 eV. No transition at that point up to 3.0 eV higher has a mean Kane energy of 1 eV. But absorption is strong just above that gap, so the transition across the least direct gap doesn't describe the edge.", "Some polarisation reaches 1 per μm at 1.93 eV, and at 2.02 eV all of them do, a spread of 0.08 eV. The first polarisation lies at 44° from a and the last at 25° from c, 84° apart.", "Up to 9 eV, the mean ε₂, smoothed by 0.1 eV, has peaks of 5.9 at 2.1 eV, 2.5 at 3.0 eV and 0.64 at 4.3 eV.", "Light of 589 nm lies above the direct gap, so the index there is the real part of a complex one, which we haven't tested and which can change fast with the wavelength. The mean index doesn't rise from 656 nm to 486, where it is 2.25 and 1.17, so it has no Abbe number.", "The mean indices, the absorption, its onsets and the efficiency are from n and k averaged over the three principal polarisations, whose permittivities are the eigenvalues of the complex tensor. The electronic permittivity is the mean of those eigenvalues in the static limit, and so needn't be the mean index squared. At 589 nm the three polarisations have indices of 1.52, 1.72 and 3.88, and coefficients 4πk/λ of 2.7, 1.6 and 70 per μm. The principal polarisations aren't all linear here, so their indices differ from those of linear ones, which give the birefringence. The onsets that are given for single polarisations are for linear ones, which needn't be these. Where the polarisations differ much, a real film or powder can be far from their mean, depending on its grains' size and orientation.", "Sunlight (AM1.5G) offers 16.7 mA/cm² above the band gap of 1.91 eV, of which a film 500 nm thick on a mirror, with no reflection at its front, absorbs 15.8. With only the radiative loss of a perfect absorber with that gap, a film's efficiency would be 23.5%. That is as uncertain as the absorption near the edge.", "The shift exceeds the gap that it corrects, so the strength of the absorption near the edge is uncertain. Where that absorption is strong, the index is uncertain too, even at long wavelengths. In a magnet one shift for all transitions is crude, and those within an ion's own shell, which colour many such crystals, are missing.", "The remaining notes are on the crystal's structure and ground state.", "The magnetic order is undecided, since the lowest states are too close to rank with confidence."]}, "run_times": {"this_property": ["HSE06 single point with band energies (11 atoms, 60 k-points, bands at 7 k-points, spin-polarised): 47 s on 16 vCPUs (Intel Xeon).", "r²SCAN single point with independent-particle optics, 2 runs (11 atoms, 288 k-points, spin-polarised): 19 s (1 k-point for the optics, 25 empty bands) and 91 s (42 empty bands, k·p interpolation between the k-points) on 16 vCPUs (AMD EPYC).", "Together these used 42 vCPU-minutes."]}}